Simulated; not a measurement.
{"formula": "Ti5Si3", "space_group": "P6_3/mcm", "property": "the elastic constants, and the bulk, shear and Young's moduli, in a hybrid", "method": {"name": "small strains in a hybrid, starting from the crystal as relaxed in B3LYP", "program": "dft", "run_in": "B3LYP", "as_run": ["The DFT code strained the relaxed crystal in B3LYP. Its stresses are corrected for a coarse k-mesh by runs of r²SCAN. r²SCAN has next to no gap there, so that correction is rough. With unscreened exchange a metal's shear constants may be further off."], "in_general": "The crystal is strained slightly along each independent direction, in the hybrid that relaxed it and its own magnetic order. Each cell's atoms are relaxed on a coarse k-mesh, and r²SCAN's change of stress on a fine one corrects for that, except in a magnetic or correlated insulator, or where a strain nearly closes r²SCAN's gap. The moduli are Hill's means at 0 K. The DFT code relaxes the crystal and each strained cell's atoms, and gives the stresses. Our own scripts combine them and fit the constants.", "caveats": ["Those differ slightly, which adds to the error of any difference between the runs, and can by itself fail a check."]}, "caution": "Some of these results are doubtful; see the notes after them.", "structure": {"cell": {"a": 7.47, "c": 5.151}, "sites": [["Ti", "4d", "1/3", "2/3", 0], ["Ti", "6g", 0.2518, 0, 0.25], ["Si", "6g", 0.6104, 0, 0.25]], "relaxed_in": "B3LYP", "starting_structure": "a measured one from the Crystallography Open Database"}, "values": {"bulk_modulus_in_GPa": 143, "shear_modulus_in_GPa": 96, "Young's_modulus_in_GPa": 235}, "notes_on_the_results": {"notes": ["The DFT code strained the relaxed crystal in B3LYP. Its stresses are corrected for a coarse k-mesh by runs of r²SCAN. r²SCAN has next to no gap there, so that correction is rough. With unscreened exchange a metal's shear constants may be further off.", "Elastic constants in GPa (atoms relaxed under strains of about 2%, x along a and y in the plane of a and b): C₁₁ = 284, C₁₂ = 118, C₁₃ = 53.3, C₃₃ = 279, C₄₄ = 96.6.", "A polycrystal, by Hill's mean: bulk modulus 143 GPa, shear modulus 95.7 GPa, Young's modulus 235 GPa, Poisson's ratio 0.23.", "With 80 k-points on the coarse mesh in place of 45, the bulk and shear moduli are 143 and 97.3 GPa, and single strains' stiffnesses move by up to 5%.", "Held at the hybrid's lattice and not its own, and with its atoms relaxed, r²SCAN gives a bulk modulus of 139 GPa and a shear modulus of 98.8 GPa."], "on_the_method": {"caveats": ["With 80 k-points on the coarse mesh in place of 45, the bulk and shear moduli are 143 and 97.3 GPa, and single strains' stiffnesses move by up to 5%."]}}, "run_times": {"this_calculation": ["r²SCAN relaxation in a fixed cell for the elastic constants, 5 runs (16 atoms, 704 k-points): from 18 s (4 steps) to 95 s (5 steps) on 16 vCPUs, summing to 5.2 min.", "B3LYP relaxation in a fixed cell for the elastic constants, 4 runs (16 atoms, 45 k-points): from 2.3 min to 8.7 min (both of those: 5 steps) on 16 vCPUs, summing to 20 min.", "r²SCAN single point for the elastic constants, 8 runs (16 atoms): from 7 s (45 k-points) to 10 s (80 k-points) on 4 vCPUs, summing to 65 s.", "r²SCAN single point for the elastic constants, 4 runs (16 atoms, 704 k-points): 4 to 29 s each on 16 vCPUs, summing to 61 s.", "B3LYP single point for the elastic constants, 4 runs (16 atoms, 80 k-points): 47 s to 2.9 min each on 16 vCPUs (AMD EPYC), summing to 7.2 min.", "Together these used 9.1 vCPU-hours."]}}